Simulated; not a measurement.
{"formula": "BaLa2CoS5", "space_group": "I4/mcm", "property": "electric field gradients and quadrupole couplings", "method": {"name": "r²SCAN", "program": "dft", "known_error": "In our tests on 74 crystals, none a known magnet or with a U, 83 quadrupole couplings lay typically 10% from the measured ones, but small ones can be far off, and in four salts with nearly degenerate d orbitals Fe's Mössbauer splittings were mostly 1.6 to 3 times too large."}, "notes": ["The gradients are for atoms at rest. Vzz is the tensor's principal value of largest size. A coupling is the size of eQVzz/h, for the isotope's tabulated quadrupole moment Q (Stone, IAEA, INDC(NDS)-0833, 2021). A site's number counts its element's sites in the structure's order.", "The gradients are those of the magnetic state, whose order, uneven filling of the orbitals or slight distortion can give a site a gradient or an asymmetry that the structure's symmetry forbids. Where it makes a site's atoms differ, the largest is given. An NQR line leaves out the hyperfine field of that order, which would split it.", "The remaining notes are on the crystal's structure and ground state.", "r²SCAN can choose the wrong magnetic order, or give one to a crystal that really has none."], "caution": "The crystal's structure or ground state is in some doubt; see the notes after the results.", "structure": {"cell": {"a": 7.984, "c": 13.604}, "sites": [["Ba", "4a", 0, 0, 0.25], ["La", "8h", 0.1641, 0.6641, 0], ["Co", "4b", 0, 0.5, 0.25], ["S", "4c", 0, 0, 0], ["S", "16l", 0.1471, 0.6471, 0.3624]], "relaxed_in": "r²SCAN", "starting_structure": "a measured one from the Crystallography Open Database"}, "values": {"sites": {"Ba": {"Vzz_1e21_V_per_m2": -3.38, "asymmetry": 0.0, "isotope": "137Ba", "quadrupole_coupling_size_MHz": 19.3, "highest_NQR_line_MHz": 9.66}, "La": {"Vzz_1e21_V_per_m2": -4.58, "asymmetry": 0.36, "isotope": "139La", "quadrupole_coupling_size_MHz": 22.8, "highest_NQR_line_MHz": 4.82}, "Co": {"Vzz_1e21_V_per_m2": -4.11, "asymmetry": 0.0, "Vzz_axis": "along c", "isotope": "59Co", "quadrupole_coupling_size_MHz": 41.7, "highest_NQR_line_MHz": 8.95}, "S1": {"Vzz_1e21_V_per_m2": -1.88, "asymmetry": 0.0, "isotope": "33S", "quadrupole_coupling_size_MHz": 3.15, "highest_NQR_line_MHz": 1.58}, "S2": {"Vzz_1e21_V_per_m2": 2.06, "asymmetry": 0.21, "isotope": "33S", "quadrupole_coupling_size_MHz": 3.46, "highest_NQR_line_MHz": 1.74}}}, "ground_state": {"method": "r²SCAN", "program": "dft", "energy_above_hull_meV_per_atom": 0, "magnetic_order": "ferromagnetic", "kind_of_order_is_decided_in_this_method": false}, "notes_on_the_results": {"notes": ["By Löwdin's projections, Co's d orbitals hold 7.49 electrons, and dxy + dx²−y² − (dxz + dyz)/2 − dz² is −0.06, with z along the axis of Vzz. These counts move charge from anions to cations, so they compare only between sites with like neighbours, and to about 0.03 electron. A positive imbalance makes Vzz more positive, but uneven p orbitals, which aren't counted, often outweigh it.", "The remaining notes are on the crystal's structure and ground state.", "The magnetic order is undecided, since the states that were compared may fill their orbitals differently.", "Without a U, the gap in r²SCAN of a compound with moments on an open d shell can be several times too narrow."]}, "run_times": {"this_property": ["r²SCAN single point with electric field gradients (18 atoms, 5×5×5 k-mesh, spin-polarised): 24 s on 16 vCPUs (Intel Xeon).", "r²SCAN single point (18 atoms, 5×5×5 k-mesh, spin-polarised): 36 s on 16 vCPUs (Intel Xeon).", "Together these used 16 vCPU-minutes."]}}